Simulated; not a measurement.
{"formula": "LiPd2Au5", "space_group": "I4/mmm", "property": "Bader charges", "method": {"name": "r²SCAN, with Bader's analysis of the density", "program": "our DFT code", "known_error": "In our tests on over 100 crystals, our DFT code's and VASP's mean charges of an element differed by 0.01 e in the median, and by about 0.3 e at most, in perchlorates, where our DFT code's match a calculation with all the electrons."}, "notes": ["Sites are numbered by element in the order of the structure's list, and are given only where an element's atoms differ by 0.05 e or more.", "A Bader charge is not an oxidation state: in a salt it's usually smaller, and in an alloy it also counts how the atoms share the space.", "Our own script averages the atoms' charges, and gives any maximum of the density on a bond between two like atoms of a non-metal or metalloid to those atoms.", "Electrons between the atoms, as in an electride, count as an atom's unless the density has a maximum there.", "The values leave out spin–orbit coupling."], "values": {"mean_charges_e": {"Li": 0.88, "Pd": 0.05, "Au": -0.19}, "charges_of_unlike_sites_e": {"Au1": -0.08, "Au2": -0.22}, "mean_basin_volumes_Å3": {"Li": 3.4, "Pd": 15.6, "Au": 19.4}}, "structure": {"cell": {"a": 6.63, "c": 5.98}, "sites": [["Li", "2a", 0, 0, 0], ["Pd", "4c", 0, 0.5, 0], ["Au", "2b", 0, 0, 0.5], ["Au", "8f", 0.25, 0.25, 0.25]], "relaxed_in": "r²SCAN", "starting_structure": "a calculated one from the Alexandria database"}, "ground_state": {"method": "r²SCAN", "program": "our DFT code", "energy_above_hull_meV_per_atom": 25, "magnetic_order": "none"}, "run_times": {"this_property": ["Our DFT code, r²SCAN single point with Bader charges (8 atoms, 9×9×9 k-mesh): 26 s on 4 vCPUs (Intel Xeon)."]}}